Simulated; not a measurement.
{"step": "Hf(NH2)Br3* → Hf(NH)Br3* + H*", "face": "HfN(100)", "about": "Part of a network of reactions for the thermal atomic layer deposition of HfN on itself. The slab was cut from the crystal at rev-vdW-DF2's lattice (a = 4.529 Å), and is 6.9 Å thick, with its lowest 50% of atoms held and Hf and N outermost. In rev-vdW-DF2 it had the lowest surface energy of 6 endings with the film's own formula, of 6 low-index faces that aren't polar, each in its smallest cell. In rev-vdW-DF2's tests of this slab with Cl, CO and an adatom, a finer k-mesh than the energies' moved an energy of adsorption by up to 0.02 eV (1.1%), a wider cell (where the site was the same) by 0.01 eV (0.6%), and more held layers by 0.07 eV (3.0%), where the percentages are of those energies' mean size. Its low work function can bring the program's warning of density in the vacuum, but 7.5 Å more vacuum moved the energies of NH₃, NH₂ and Br by at most 0.001 eV (0.1% of their binding). Vibrations are taken on a rigid slab, so by the reduced mass the stretch of a bond to one of its N, other than H's, can be a quarter or more too low.", "method": "Plane-wave PAW DFT in our DFT code. rev-vdW-DF2 made the structures and vibrations, from starts that learned potentials proposed, and r²SCAN+rVV10, optB88-vdW and RPBE are single points on those structures. optB88-vdW is close kin to rev-vdW-DF2, so their agreement shows little, and RPBE has no dispersion, so it binds large fragments too weakly. A star marks what is adsorbed. Each fragment is alone in its cell on a clean face, where a film that grows is crowded and rough. Energies are electronic, with no zero-point energy unless they say so. The slab is Hf40N40, with its lowest 40 atoms held, in a cell of 1.03 nm² by 22.5 Å, with a dipole correction. Its k-mesh is 2×2 shifted for structures and 3×3 for energies, which are extrapolated from a Gaussian smearing of 0.2 eV. Each energy had a search for lower electronic states. rev-vdW-DF2's also tested for a magnet, and the other methods have spin only where it found one. Wavenumbers are with the slab held still, so by the reduced mass the stretch of a bond to one of its atoms is too low, by up to about half where that atom is much the lighter. Reactants and products are each at their lowest found, and apart, from runs that aren't among those timed here. Atoms count as bonded within 1.22 times the sum of their covalent radii plus 0.1 Å, and hollows of different stacking aren't told apart.", "search": "The learned potential PET-MAD began 18 scans and 40 guesses with the bonds half made, and refined the lowest, which it also tried at 24 other places. Another learned potential climbed from 32 copies of the lowest tops. DFT tried 2 of the lowest paths, and a lower one may exist. Moves between sites and conformers are taken to be faster than the step. One calculator jumped between all these structures, which is the likely cause of any warning on its trajectory's energy.", "known_errors": ["Against 15 barriers of small molecules on Ru, Rh, Ir and NiAl, derived from measurements (three are those of functionals that match molecular beams, one of them RPBE), the mean absolute error was 0.41 eV (46% of the mean size) in rev-vdW-DF2, 0.50 (55%) in r²SCAN+rVV10, 0.35 (39%) in optB88-vdW and 0.16 (18%) in RPBE. On average rev-vdW-DF2 put the 7 from the gas 0.56 eV (77%) too low, the 5 splittings on the surface 0.29 eV (31%) too low and the 3 recombinations 0.28 eV (22%) too high. In rev-vdW-DF2, 29 differences between them of over 0.2 eV (0.87 on average) were 58% off, and 86% had the right sign. So rev-vdW-DF2 missed our pass mark (0.2 eV and 25%, with differences under 50% off and 85% right in sign). RPBE met it. Trends between faces are barely tested. No measured case had a halogen, a precursor or a large ligand, or was on Mo or a silicide.", "In all 26 whole reactions that were checked against tabulated enthalpies (of metal halides, carbonyls and RuO₄), all four methods put the way from the gaseous precursor to the film too far uphill, by a mean 1.6 to 1.9 eV a molecule (47% to 57% of the mean size). Their spread doesn't show this error, and how it's shared among the steps is unknown.", "A random 162 steps were searched again on PET-MAD alone, about three times as hard and from another seed. In rev-vdW-DF2 its top was over 0.1 eV lower (about 14% of a typical barrier) in 24, and that much higher in 11. Only 10 of the lower ones were converged saddles that lead to the products, and those were at most 0.5 eV lower.", "As a test of the program alone, VASP made r²SCAN+rVV10 single points on the same structures for 1099 steps of smaller fragments without spin. Its barriers differed from our DFT code's by a mean 0.004 eV (0.6% of their mean size), and by at most 0.03."], "outcome": "The top is a saddle that was converged on DFT's forces, with a negative curvature along its mode. DFT relaxations from its two sides gave the structures before and after it. Those could stop at 0.05 eV/Å, so either may be a shelf and no true minimum.", "top_above_the_reactants_eV": {"rev-vdW-DF2": 1.37, "r²SCAN+rVV10": 1.39, "optB88-vdW": 1.36, "RPBE": 1.43, "range": "0.07 eV, 5% of their mean size (0.03 eV without RPBE)"}, "reaction_energy_eV": {"rev-vdW-DF2": -0.25, "r²SCAN+rVV10": -0.5, "optB88-vdW": -0.4, "RPBE": -0.39, "range": "0.25 eV, 65% of their mean size (0.25 eV without RPBE)", "signs": "agree"}, "rates": {"about": "By transition-state theory, at kT/h over the highest in free energy of the top and the two sides, with no tunnelling, diffusion or count of equivalent paths. Where two fragments meet, a constant is per site, and is to be multiplied by both coverages. The adsorbate's atoms vibrate harmonically on a rigid slab, with imaginary modes and those under 50 cm⁻¹ raised to that, which understates the entropy of what is loosely bound.", "°C": [200, 300, 400], "forward": {"rev-vdW-DF2_zero_point_change_to_the_top_eV": -0.19, "rev-vdW-DF2_prefactor_over_the_top_at_300_°C_per_s": "6.4e+12", "log10_rate_constant_per_s": {"rev-vdW-DF2": [0.1, 2.4, 4.0], "r²SCAN+rVV10": [-0.1, 2.2, 3.9], "optB88-vdW": [0.3, 2.5, 4.1], "RPBE": [-0.5, 1.9, 3.6], "range": [0.8, 0.6, 0.5], "range_without_RPBE": [0.4, 0.3, 0.2]}}, "backward": {"rev-vdW-DF2_zero_point_change_to_the_top_eV": -0.01, "rev-vdW-DF2_prefactor_over_the_top_at_300_°C_per_s": "5.1e+12", "log10_rate_constant_per_s": {"rev-vdW-DF2": [-4.5, -1.5, 0.6], "r²SCAN+rVV10": [-7.4, -3.9, -1.4], "optB88-vdW": [-6.0, -2.7, -0.4], "RPBE": [-6.7, -3.3, -0.9], "range": [2.9, 2.4, 2.0], "range_without_RPBE": [2.9, 2.4, 2.0]}}}, "in_rev-vdW-DF2": {"apart": {"Hf(NH2)Br3*": "Hf to 4 Hf and 1 N; Br to 1 Hf (×3); N to 1 Hf", "Hf(NH)Br3*": "Hf to 4 Hf and 1 N; Br to 1 Hf (×3); N to 1 Hf", "H*": "H to 1 Hf"}, "along_the_path": {"before": {"eV_against_the_top_on_the_structures_mesh": -1.34, "parting_N5–H6_Å": 1.03, "bonded": "Hf to 4 Hf and 1 N; Br to 1 Hf (×3); N to 1 Hf"}, "top": {"eV_against_the_top_on_the_structures_mesh": 0.0, "parting_N5–H6_Å": 1.48, "bonded": "Hf to 4 Hf and 1 N; Br to 1 Hf (×3); N to 1 Hf; H to 1 Hf"}, "after": {"eV_against_the_top_on_the_structures_mesh": -1.55, "parting_N5–H6_Å": 3.36, "bonded": "Hf to 4 Hf and 1 N; Br to 1 Hf (×3); N to 1 Hf; H to 1 Hf"}}, "at_the_top": {"bonds_to_the_slab_Å": {"Hf1–N(s)": [2.12], "Hf1–Hf(s)": [3.06, 3.15, 3.28, 3.33], "Br2–Hf(s)": [2.77], "Br3–Hf(s)": [2.78], "Br4–Hf(s)": [2.78], "N5–Hf(s)": [2.19], "H6–Hf(s)": [2.06]}, "own_bonds_Å": {"Hf1–Br2": 2.68, "Hf1–Br3": 2.75, "Hf1–Br4": 2.66, "Hf1–N5": 2.04, "N5–H7": 1.02}, "bader_charge_e": -1.17, "bader_charges_e": {"Hf1": 1.89, "Br2": -0.66, "Br3": -0.68, "Br4": -0.66, "N5": -1.3, "H6": -0.12, "H7": 0.37}, "work_function_eV": {"clean": 2.87, "with_it": 3.62}, "d_band_centre_of_the_bonded_atoms_when_clean_eV": 1.44, "largest_move_of_a_slab_atom_Å": 0.25, "wavenumbers_cm-1": "1370i 45 54 57 84 91 106 115 118 148 158 189 193 238 388 487 590 735 914 1222 3428", "structure_Å": "Hf1 0.00 0.00 2.19; Br2 -2.37 1.13 2.73; Br3 -1.29 -2.36 2.74; Br4 2.26 -1.29 2.71; N5 0.92 1.81 2.26; H6 2.22 2.25 1.69; H7 0.91 2.57 2.94; Hf(s) 0.95 2.00 0.08; Hf(s) 1.93 -1.13 -0.04; Hf(s) -2.23 0.95 -0.03; Hf(s) -1.20 -2.17 -0.03; N(s) -0.15 -0.07 0.07"}}, "run_times": ["a search for a fragment's poses with the learned potential PET-MAD (87 atoms): 548 s on 16 vCPUs (Intel Xeon).", "a search for a step's saddles with the learned potential PET-MAD (87 atoms): 795 s on 16 vCPUs (AMD EPYC).", "rev-vdW-DF2 search for a saddle and its ends in our DFT code, with the learned potential PET-MAD choosing the steps (87 atoms): 4,480 s on 16 vCPUs (Intel Xeon).", "rev-vdW-DF2 relaxation of a slab in our DFT code (80 atoms): 41 s on 16 vCPUs (AMD EPYC).", "rev-vdW-DF2 single point on a slab in our DFT code, with a search for lower electronic states, 3 runs (80 to 87 atoms): 29 to 796 s each on 16 vCPUs (AMD EPYC, Intel Xeon).", "r²SCAN+rVV10 single point on a slab in our DFT code, with a search for lower electronic states, 2 runs (80 to 87 atoms): 263 to 399 s each on 16 vCPUs (Intel Xeon).", "optB88-vdW single point on a slab in our DFT code, with a search for lower electronic states, 2 runs (80 to 87 atoms): 54 to 164 s each on 16 vCPUs (AMD EPYC, Intel Xeon).", "RPBE single point on a slab in our DFT code, with a search for lower electronic states, 2 runs (80 to 87 atoms): 51 to 78 s each on 16 vCPUs (AMD EPYC).", "searches for saddles and their ends with a learned potential, and not DFT (87 atoms): 14 s on one shared H100.", "rev-vdW-DF2 force constants of an adsorbate by finite differences in our DFT code, 2 runs (87 atoms): 605 to 619 s each on 16 vCPUs (AMD EPYC, Intel Xeon)."]}